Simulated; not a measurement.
{"formula": "Ba3PtO4", "space_group": "I4/mmm", "property": "elastic stiffness", "method": {"name": "r²SCAN, from the stresses under strains of about 1% with the atoms relaxed, at 0 K", "program": "dft", "known_error": "In our tests of r²SCAN on semiconductors and insulators without moments, the bulk modulus was typically 6% from the measured one (167 crystals), and the shear modulus 4%, mostly too high (57)."}, "notes": ["The constants are the independent ones, in Voigt's notation, with x along a and y in the plane of a and b.", "The first three moduli are a polycrystal's, as Hill's means of Reuss's and Voigt's bounds, and they give the sound speeds and the Debye temperature. The hydrostatic bulk modulus is a single crystal's, in the limit of zero pressure. The minimum conductivity is Cahill's estimate of what vibrations alone would carry in the same solid fully disordered, at high temperature, and isn't the crystal's.", "An elastically stable crystal can still have unstable vibrations.", "The values leave out spin–orbit coupling.", "The remaining notes are on the crystal's structure and ground state.", "In our tests on compounds of Rh, Ir, Pd, Pt or Au with oxygen or a halogen, the gap in r²SCAN was typically 30 to 50% narrower than HSE06's, which may itself be too wide.", "With spin–orbit coupling a gap in r²SCAN is usually too narrow, so it needn't be nearer the real one than the gap without."], "caution": "Some of these results are doubtful; see the notes after them.", "structure": {"cell": {"a": 6.399, "c": 7.113}, "sites": [["Ba", "2a", 0, 0, 0], ["Ba", "4d", 0, 0.5, 0.25], ["Pt", "2b", 0, 0, 0.5], ["O", "8h", 0.2742, 0.2742, 0]], "relaxed_in": "r²SCAN", "starting_structure": "a calculated one from the Alexandria database"}, "values": {"bulk_modulus_GPa": 91.8, "shear_modulus_GPa": 33.2, "young_modulus_GPa": 88.9, "poisson_ratio": 0.34, "elastically_stable": true, "elastic_constants_GPa": {"C11": 209, "C12": 120, "C13": 31.7, "C33": 116, "C44": 10.8, "C66": 87.2}, "density_g_per_cm3": 7.65, "hydrostatic_bulk_modulus_GPa": 83.4, "bulk_modulus_bounds_GPa": [83.4, 100], "shear_modulus_bounds_GPa": [21.3, 45.1], "universal_anisotropy_index": 5.8, "bulk_over_shear_modulus": 2.76, "young_moduli_along_x_y_z_GPa": [138, 138, 110], "linear_compressibilities_along_x_y_z_per_TPa": [2.34, 2.34, 7.32], "longitudinal_sound_speed_km_per_s": 4.22, "transverse_sound_speed_km_per_s": 2.08, "mean_sound_speed_km_per_s": 2.34, "debye_temperature_K": 265, "minimum_lattice_thermal_conductivity_W_per_m_K": 0.67}, "ground_state": {"method": "r²SCAN", "program": "dft", "energy_above_hull_meV_per_atom": 44, "magnetic_order": "none"}, "notes_on_the_results": {"notes": ["The crystal is so anisotropic that its polycrystal's shear modulus, and what follows from that, is only a rough guide."]}, "run_times": {"this_property": ["r²SCAN relaxation in a fixed cell for the elastic constants, 2 runs (8 atoms, 5×5×5 k-mesh, 4 steps): 11 to 12 s each on 16 vCPUs (AMD EPYC).", "r²SCAN relaxation in a fixed cell for the elastic constants, 3 runs (8 atoms, 5×5×5 k-mesh): from 10 s (1 step) to 13 s (3 steps) on 4 vCPUs, summing to 36 s.", "Together these used 8.5 vCPU-minutes."]}}